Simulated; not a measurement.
{"formula": "BaSrLaBiO6", "space_group": "P-1", "property": "electric field gradients and quadrupole couplings", "method": {"name": "r²SCAN", "program": "dft", "known_error": "In our tests on 74 crystals, 83 quadrupole couplings of various elements lay typically 10% from the measured ones, and within 25% four times in five, though small ones can be far off."}, "notes": ["The gradients are for atoms at rest. Vzz is the tensor's principal value of largest size. A coupling is the size of eQVzz/h, for the isotope's tabulated quadrupole moment Q (Stone, IAEA, INDC(NDS)-0833, 2021, and for Bi arXiv:2503.19488). A site's number counts its element's sites in the structure's order. The gradients are calculated with harder PAW data than usual, which can change the gradients at elements other than Bi by about a tenth.", "Spin–orbit coupling is left out, which can move the gradients at and beside Bi. In our tests it moved some heavy elements' by next to nothing, and Bi's in Bi₂Se₃ by over half.", "The remaining notes are on the crystal's structure and ground state.", "The gap in r²SCAN is typically 20 to 30% too narrow, by our tests."], "caution": "Some of these results are doubtful; see the notes after them.", "structure": {"cell": {"a": 6.12, "b": 6.2, "c": 8.705, "alpha": 90.3, "beta": 90.54, "gamma": 89.92}, "sites": [["Ba", "2i", 0.0079, 0.5333, 0.75], ["Sr", "2i", 0.4875, 0.0401, 0.7519], ["La", "1a", 0, 0, 0], ["La", "1h", 0.5, 0.5, 0.5], ["Bi", "1b", 0, 0, 0.5], ["Bi", "1e", 0.5, 0.5, 0], ["O", "2i", 0.1003, 0.0134, 0.2669], ["O", "2i", 0.1987, 0.2705, 0.547], ["O", "2i", 0.2244, 0.303, 0.9627], ["O", "2i", 0.2728, 0.8033, 0.5547], ["O", "2i", 0.3138, 0.7807, 0.947], ["O", "2i", 0.4237, 0.5462, 0.234]], "relaxed_in": "r²SCAN", "starting_structure": "a calculated one from the Materials Project"}, "values": {"sites": {"Ba": {"Vzz_1e21_V_per_m2": -6.7, "asymmetry": 0.56, "isotope": "137Ba", "quadrupole_coupling_size_MHz": 38.2, "highest_NQR_line_MHz": 20.1}, "Sr": {"Vzz_1e21_V_per_m2": -6.36, "asymmetry": 0.1, "isotope": "87Sr", "quadrupole_coupling_size_MHz": 46.9, "highest_NQR_line_MHz": 7.81}, "La1": {"Vzz_1e21_V_per_m2": -4.08, "asymmetry": 0.34, "isotope": "139La", "quadrupole_coupling_size_MHz": 20.3, "highest_NQR_line_MHz": 4.3}, "La2": {"Vzz_1e21_V_per_m2": -5.2, "asymmetry": 0.93, "isotope": "139La", "quadrupole_coupling_size_MHz": 25.9, "highest_NQR_line_MHz": 5.03}, "Bi1": {"Vzz_1e21_V_per_m2": 3.56, "asymmetry": 0.92, "Vzz_axis": "at 67° to its shortest bond (to O)", "isotope": "209Bi", "quadrupole_coupling_size_MHz": 36.3, "highest_NQR_line_MHz": 5.62}, "Bi2": {"Vzz_1e21_V_per_m2": -4.99, "asymmetry": 0.43, "Vzz_axis": "at 38° to its shortest bond (to O)", "isotope": "209Bi", "quadrupole_coupling_size_MHz": 51.0, "highest_NQR_line_MHz": 8.37}, "O1": {"Vzz_1e21_V_per_m2": 8.29, "asymmetry": 0.11, "isotope": "17O", "quadrupole_coupling_size_MHz": 5.13, "highest_NQR_line_MHz": 1.54}, "O2": {"Vzz_1e21_V_per_m2": 8.14, "asymmetry": 0.31, "isotope": "17O", "quadrupole_coupling_size_MHz": 5.04, "highest_NQR_line_MHz": 1.48}, "O3": {"Vzz_1e21_V_per_m2": 8.1, "asymmetry": 0.29, "isotope": "17O", "quadrupole_coupling_size_MHz": 5.02, "highest_NQR_line_MHz": 1.48}, "O4": {"Vzz_1e21_V_per_m2": 8.27, "asymmetry": 0.13, "isotope": "17O", "quadrupole_coupling_size_MHz": 5.12, "highest_NQR_line_MHz": 1.53}, "O5": {"Vzz_1e21_V_per_m2": 8.22, "asymmetry": 0.19, "isotope": "17O", "quadrupole_coupling_size_MHz": 5.09, "highest_NQR_line_MHz": 1.52}, "O6": {"Vzz_1e21_V_per_m2": 8.48, "asymmetry": 0.16, "isotope": "17O", "quadrupole_coupling_size_MHz": 5.25, "highest_NQR_line_MHz": 1.57}}}, "ground_state": {"method": "r²SCAN", "program": "dft", "energy_above_hull_meV_per_atom": 11, "magnetic_order": "none"}, "notes_on_the_results": {"notes": ["By Löwdin's projections, Bi1's p orbital along the axis of Vzz holds 0.57 electrons, and the two across it 0.57 each on average; Bi2's p orbital along the axis of Vzz holds 0.57 electrons, and the two across it 0.57 each on average. These counts move charge from anions to cations, so they compare only between sites with like neighbours, and to about 0.03 electron. In our tests an imbalance of under 0.2 electron followed the gradient poorly.", "Where the asymmetry is near 1, Vzz's sign and axis say little.", "The remaining notes are on the crystal's structure and ground state.", "Learned potentials relaxed some other structures of this formula and put them higher, and DFT didn't calculate them, so one may still be lower."]}, "run_times": {"this_property": ["r²SCAN single point with electric field gradients (20 atoms, 108 k-points, 800 eV cutoff): 36 s on 16 vCPUs (AMD EPYC).", "r²SCAN single point (20 atoms, 108 k-points): 17 s on 16 vCPUs (AMD EPYC).", "Together these used 14 vCPU-minutes."]}}